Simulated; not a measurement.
{"formula": "CuNbN2", "space_group": "R-3m", "property": "Bader charges", "method": {"name": "r²SCAN, with Bader's analysis of the density", "program": "our DFT code", "known_error": "In our tests on over 100 crystals, our DFT code's and VASP's mean charges of an element differed by 0.01 e in the median, and by about 0.3 e at most, in perchlorates, where our DFT code's match a calculation with all the electrons."}, "notes": ["A Bader charge is not an oxidation state: in a salt it's usually smaller, and in an alloy it also counts how the atoms share the space.", "Our own script averages the atoms' charges, and gives any maximum of the density on a bond between two like atoms of a non-metal or metalloid to those atoms."], "caution": "The crystal's structure or ground state is in some doubt; see the notes after the results.", "structure": {"cell": {"a": 3.145, "c": 17.35}, "sites": [["Cu", "3a", 0, 0, 0], ["Nb", "3b", 0, 0, 0.5], ["N", "6c", 0, 0, 0.1058]], "relaxed_in": "r²SCAN", "starting_structure": "a calculated one from the Materials Cloud three-dimensional crystals database, as copied in the data set Massive Atomic Diversity"}, "values": {"mean_charges_e": {"Cu": 0.59, "Nb": 2.48, "N": -1.53}, "mean_basin_volumes_Å3": {"Cu": 14.9, "Nb": 9.8, "N": 12.4}}, "ground_state": {"method": "r²SCAN", "program": "our DFT code", "energy_above_hull_meV_per_atom": 137, "magnetic_order": "none"}, "notes_on_the_results": {"notes": ["The remaining notes are on the crystal's structure and ground state.", "In r²SCAN, a gap as narrow as this crystal's is often half the real one, or less."]}, "run_times": {"this_property": ["Our DFT code, r²SCAN single point with Bader charges (4 atoms, 864 k-points): 6 s on 4 vCPUs (AMD EPYC)."]}}